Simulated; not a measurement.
{"fragment": "NH3", "formula": "H3N", "covered_by": "acac*, 3 in the cell, or 1.9 a nm²", "abbreviations": {"acac": "acetylacetonate, C5H7O2"}, "face": "Rh(111)", "about": "Part of a network of reactions for the thermal atomic layer deposition of Rh on itself. The slab was cut from the crystal at rev-vdW-DF2's lattice (a = 3.811 Å), and is 6.6 Å thick, with its lowest 50% of atoms held. In rev-vdW-DF2's tests of this slab with Cl, CO and an adatom, a finer k-mesh than the energies' moved an energy of adsorption by up to 0.01 eV (0.6%), a wider cell (where the site was the same) by 0.04 eV (2.1%), and more held layers by 0.06 eV (3.0%), where the percentages are of those energies' mean size. The clean slab has no moment in rev-vdW-DF2, but r²SCAN+rVV10 has a magnetic state that is 3 meV an atom lower, which isn't used.", "method": "Plane-wave PAW DFT in our DFT code. rev-vdW-DF2 made the structures and vibrations, from starts that learned potentials proposed, and r²SCAN+rVV10, optB88-vdW and RPBE are single points on those structures. optB88-vdW is close kin to rev-vdW-DF2, so their agreement shows little. RPBE has no dispersion, so it binds large fragments too weakly, to the slab and to each other. A star marks what is adsorbed. Energies are electronic, with no zero-point energy unless they say so. PET-MAD ran with D3 dispersion. The slab is Rh100, with its lowest 50 atoms held, in a cell of 1.57 nm² by 25 Å, with a dipole correction. Its k-mesh is 2×2 shifted for structures and 3×3 for energies, which are extrapolated from a Gaussian smearing of 0.2 eV. Each energy had a search for lower electronic states. rev-vdW-DF2's also tested for a magnet, and the other methods have spin only where it found one. In a bond or a structure the slab's atoms are marked (s) and the layer's (l), and z is from the slab's highest atom under the layer alone. Atoms count as bonded within 1.22 times the sum of their covalent radii plus 0.1 Å, and hollows of different stacking aren't told apart. Wavenumbers are with the slab held still, so by the reduced mass the stretch of a bond to one of its atoms is too low, by up to about half where that atom is much the lighter. The layer is held still too, so the stretch of a heavy atom's bond to one of its light atoms can be several times too low. The layer's copies are spectators, and whatever the equation names is added to them. Every structure has that same count, which stay whole on the slab but are arranged anew, and its energy is taken against the layer alone, as its own search arranged it, which needn't be the lowest way. What is added can squeeze the spectators into the rest of a small cell, which can cost more than on a wide face at this coverage. Only a metal atom that is added, bare or in a complex, may bond to spectators, and not if one of its ligands is their like. Any other bond to one counts as another species, and so as another step. Whether such a layer would form, or last at a process's temperature, isn't tested here.", "the_layer_alone_in_rev-vdW-DF2": {"copies_by_their_bonds": {"C to 1 Rh (×3); O to 1 Rh; O to 2 Rh": 3}}, "known_errors": ["Against 9 binding energies of H, O and small molecules on Ru, Rh and Ir, derived from measurements, the mean absolute error was 0.33 eV (29% of the mean size) in rev-vdW-DF2, 0.49 (43%) in r²SCAN+rVV10, 0.33 (29%) in optB88-vdW and 0.29 (25%) in RPBE. In rev-vdW-DF2, all of them were too strong. RPBE's error is mostly that of NH₃ and two alkanes, which it binds too weakly or not at all. In rev-vdW-DF2, 7 differences between them of over 0.2 eV (0.61 on average) were 25% off, and 100% had the right sign. So rev-vdW-DF2 missed our pass mark (0.2 eV and 25%, with differences under 50% off and 85% right in sign). Trends between faces are barely tested. No measured case had a halogen, a precursor or a large ligand, or was on Mo or a compound.", "That check is of clean faces. Among spectators only two values were checked, water's binding among O on Ru and CO's barrier to burning among O on Rh (with 0.44 of a layer, against the measured 0.5), and the mean absolute error was 0.18 eV (20% of the mean size) in rev-vdW-DF2, 0.33 (37%) in r²SCAN+rVV10, 0.18 (21%) in optB88-vdW and 0.27 (30%) in RPBE. These are too few for a pass.", "A lower arrangement may exist. A fragment that is no step's reactant has seldom had such a start.", "Of 161 random states and tops on covered faces, a search twice as long from another seed found one lower by over 0.1 eV for 29 (18%), by 1.12 eV at most, and only a higher one for 25. It found one for 1 of the 2 that had none.", "In 14 random cases with no spin in the narrower cells, VASP's r²SCAN+rVV10 gave the saddles' heights over their two ends within 0.008 eV of this program's on average (1.0% of their mean size), and 0.04 eV at worst."], "search": "The learned potential PET-MAD relaxed 56 starts, and then 32 changes to the lowest. Another learned potential relaxed the lowest again. DFT relaxed 4 of the proposed structures.", "reaction": "NH3(g) → NH3*", "its_energy_eV": {"covered": {"rev-vdW-DF2": -1.27, "r²SCAN+rVV10": -1.4, "optB88-vdW": -1.29, "RPBE": -0.55, "range": "0.85 eV, 75% of their mean size (0.13 eV without RPBE)", "signs": "agree"}, "clean": {"rev-vdW-DF2": -1.14, "r²SCAN+rVV10": -1.26, "optB88-vdW": -1.13, "RPBE": -0.59}}, "rise_from_the_clean_face_eV": {"rev-vdW-DF2": -0.13, "r²SCAN+rVV10": -0.14, "optB88-vdW": -0.16, "RPBE": 0.04, "range": "0.20 eV, 170% of their mean size (0.03 eV without RPBE)", "signs": "differ, but only by RPBE's"}, "in_rev-vdW-DF2": {"bonded": "N to 1 Rh", "bonded_on_the_clean_face": "N to 1 Rh", "bonds_to_the_slab_Å": {"N1–Rh(s)": [2.13]}, "own_bonds_Å": {"N1–H2": 1.02, "N1–H3": 1.04, "N1–H4": 1.02}, "bader_charge_e": 0.2, "bader_charges_e": {"N1": -1.01, "H2": 0.38, "H3": 0.46, "H4": 0.38}, "work_function_eV": {"the_layer_alone": 4.37, "with_it": 4.1}, "wavenumbers_cm-1": "112 203 270 373 643 742 1170 1564 1608 3080 3376 3445", "to_the_nearest_spectators_Å": ["H3–O(l) 1.83", "H4–H(l) 2.09", "H4–O(l) 3.13"], "structure_Å": "N1 0.00 0.00 2.05; H2 0.93 -0.14 2.46; H3 -0.36 0.95 2.28; H4 -0.64 -0.71 2.42; Rh(s) 0.09 -0.07 -0.08; O(l) -1.08 2.59 1.94; H(l) -1.70 -2.50 2.54; O(l) -3.62 -1.14 1.57"}, "notes": ["Some of the clean face's values are from a cell of another width."], "run_times": ["a search for a fragment's layers with the learned potential PET-MAD (226 atoms): 5,466 s on 16 vCPUs (AMD EPYC).", "anneals by molecular dynamics, and relaxations with a learned potential, and not DFT (142 atoms): 129 s on one shared H100.", "relaxations with a learned potential, and not DFT, 2 runs (142 to 146 atoms): 1 to 2 s each on one shared H100.", "rev-vdW-DF2 relaxation of a slab in our DFT code, 8 runs (142 to 146 atoms): 173 to 1,382 s each on 16 vCPUs (AMD EPYC, Intel Xeon).", "a run of our DFT code that needed more memory (142 atoms): 953 s on 16 vCPUs (AMD EPYC).", "rev-vdW-DF2 single point on a slab in our DFT code, with a search for lower electronic states (142 atoms): 484 s on 32 vCPUs (AMD EPYC).", "a search for a fragment's poses with the learned potential PET-MAD (104 atoms): 98 s on 16 vCPUs (AMD EPYC).", "a search for a fragment's poses among spectators with the learned potential PET-MAD (146 atoms): 487 s on 16 vCPUs (Intel Xeon).", "rev-vdW-DF2 single point on a slab in our DFT code, with a search for lower electronic states, 3 runs (142 to 146 atoms): 87 to 2,166 s each on 16 vCPUs (AMD EPYC, Intel Xeon).", "r²SCAN+rVV10 single point on a slab in our DFT code, with a search for lower electronic states, 2 runs (142 to 146 atoms): 516 to 715 s each on 16 vCPUs (AMD EPYC, Intel Xeon).", "optB88-vdW single point on a slab in our DFT code, with a search for lower electronic states, 2 runs (142 to 146 atoms): 148 to 153 s each on 16 vCPUs (AMD EPYC).", "RPBE single point on a slab in our DFT code, with a search for lower electronic states, 2 runs (142 to 146 atoms): 143 to 277 s each on 16 vCPUs (AMD EPYC, Intel Xeon).", "rev-vdW-DF2 force constants of an adsorbate by finite differences in our DFT code (146 atoms): 3,458 s on 16 vCPUs (Intel Xeon)."]}